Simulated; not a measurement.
{"formula": "AgF2", "space_group": "Cmce", "property": "refractive index and optical absorption", "method": {"name": "r²SCAN by independent particles, moved to HSE06's gap, without excitons, local fields, phonons or spin–orbit coupling", "program": "dft", "known_error": "We have no test on magnets, and in our tests on 54 other crystals with direct gaps over 1.2 eV, it missed the refractive index measured below the gap by 3% on average."}, "notes": ["The onsets share the error of HSE06's gap. We have no test on such magnets, and in our tests on 44 magnetic insulators of 3d metals HSE06 missed the measured gap by 0.7 eV on average.", "Coordinates of k are in the reciprocal axes of the conventional cell.", "The remaining notes are on the crystal's structure and ground state.", "r²SCAN can choose the wrong magnetic order, or give one to a crystal that really has none."], "caution": "Some of these results are doubtful; see the notes after them.", "values": {"refractive_index_at_long_wavelengths": 2.12, "electronic_permittivity": 4.51, "refractive_index_at_589_nm": 2.47, "refractive_index_at_589_nm_by_polarisation": {"along a": 2.84, "along b": 1.73, "along c": 2.68}, "birefringence_at_long_wavelengths": 0.691, "birefringence_at_589_nm": 1.106, "abbe_number": null, "onset_of_direct_absorption_at_1_per_μm_eV": 2.74, "onset_above_band_gap_eV": 0.1, "onset_of_direct_absorption_at_10_per_μm_eV": 2.76, "direct_absorption_at_589_nm_per_μm": 0, "efficiency_of_an_ideal_solar_cell_0.5_μm_thick_by_direct_absorption_percent": 7.8}, "structure": {"cell": {"a": 5.653, "b": 5.722, "c": 5.173}, "sites": [["Ag", "4a", 0, 0, 0], ["F", "8e", 0.25, 0.1473, 0.25]], "relaxed_in": "r²SCAN", "starting_structure": "a calculated one from the Materials Project"}, "ground_state": {"method": "r²SCAN", "program": "dft", "energy_above_hull_meV_per_atom": 0, "magnetic_order": "antiferromagnetic"}, "notes_on_the_results": {"notes": ["Every transition is moved up by 1.78 eV, which makes the least direct gap 2.74 eV, as in HSE06. The band gap in HSE06 is 2.65 eV, and without phonons nothing is absorbed between the two.", "The transition across r²SCAN's least direct gap, at a point near k = (0.56, 0.34, 0.41), is weak: its Kane energy 2|p|²/m is 0.02 eV, as a mean over polarisations (0.04 along a, 0.00 along b and 0.01 along c). No transition at that point up to 3.0 eV higher has a mean Kane energy of 1 eV. But absorption is strong just above that gap, so the transition across the least direct gap doesn't describe the edge.", "The polarisations' onsets lie close together: their spread, from where one reaches 1 per μm to where all do, is 0.01 eV.", "Up to 10 eV, the mean ε₂, smoothed, has 5 peaks, of which the lowest in energy and the most prominent are 15 at 2.9 eV, 2.6 at 3.7 eV, 4.8 at 4.6 eV and 1.7 at 6.8 eV.", "The mean index rises by 0.5987 from 656 to 486 nm, for an Abbe number of 2.5, which doesn't count, since the crystal absorbs at or near those wavelengths.", "Sunlight (AM1.5G) offers 4.5 mA/cm² above the band gap of 2.65 eV, of which a film 500 nm thick on a mirror, with no reflection at its front, absorbs 3.6. With only the radiative loss of a perfect absorber with that gap, a film's efficiency would be 7.8%. That is as uncertain as the absorption near the edge.", "The shift exceeds the gap that it corrects, so the strength of the absorption near the edge is uncertain. Where that absorption is strong, the index is uncertain too, even at long wavelengths. In a magnet one shift for all transitions is crude, and those within an ion's own shell, which colour many such crystals, are missing.", "The remaining notes are on the crystal's structure and ground state.", "The crystal's relaxation began in space group P2_1/c with 6 atoms in the primitive cell, and ended within 0.03 Å of the higher symmetry of space group Cmce.", "Without a U, the gap in r²SCAN of a compound with moments on an open d shell can be several times too narrow."]}, "run_times": {"this_property": ["HSE06 single point with band energies (6 atoms, 90 k-points, bands at 7 k-points, spin-polarised): 1.8 min on 16 vCPUs (Intel Xeon).", "r²SCAN single point with independent-particle optics, 2 runs (6 atoms, 450 k-points, spin-polarised): 23 s (1 k-point for the optics, 9 empty bands) and 4.2 min (19 empty bands) on 16 vCPUs.", "Together these used 1.7 vCPU-hours."]}}